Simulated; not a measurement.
{"defect": "a vacancy of O", "passivant": "2 H", "place": "1.7 Å into the amorphous SiO₂ from interface 1, amorphous Al₂O₃ under amorphous SiO₂", "stack": "amorphous Al₂O₃ on amorphous SiO₂", "series": ["the passivants of one O vacancy (at O124, a vacancy of O) in a stack of amorphous Al₂O₃ on amorphous SiO₂, by the passivant", "2 H at the O vacancy of amorphous SiO₂ in a stack of amorphous Al₂O₃ on amorphous SiO₂, by its depth at interface 1, amorphous Al₂O₃ under amorphous SiO₂"], "model": "The clean cell has 235 atoms and is 11.0 × 11.0 Å in the plane. It repeats 11 Å of amorphous Al₂O₃ and 13 Å of amorphous SiO₂, with no vacuum. The periodic stack has 11 Å of amorphous Al₂O₃ and 13 Å of amorphous SiO₂, with two abrupt interfaces and no hydrogen. Both glasses were melted and quenched together, with walls to keep their cations from mixing, on the learned potential NEP89, and then annealed on the learned potential PET-MAD, while a restraint kept the layers from polarising along the normal. This one was chosen from 8 that r²SCAN relaxed, by their energies, gaps, built-in fields and odd coordinations. r²SCAN aged it by keeping whichever of 140 local disturbances lowered it, and relaxed its atoms and its period at a fixed area. It is one model of many possible local structures.", "method": "Plane-wave PAW DFT in our DFT code, with waves that fade out about a cutoff of 510 eV and end at 561, the one k-point (¼, ¼, ¼) and 0.01 eV of Gaussian smearing. The meta-GGA r²SCAN and the screened hybrid HSE06 each relaxed all the atoms, at a fixed lattice. The learned potential PET-MAD, which knows no charge, relaxed 48 starts of the bare defect and 104 with the passivant, and proposed their forms. Rough neutral single points, and then the relaxed states' orbitals, suggested which charges could be stable with the Fermi level between about -0.5 and 7.0 eV on HSE06's scale below. No charge past ±4 was tried, nor past ±2 in a cell that differs from the clean one only by an O atom or an added H. r²SCAN relaxed the likeliest forms, and any that were built by rule, with the charge +2, +1 or 0 when bare and +4, +3, +2, +1 or 0 with the passivant. In each charge that the bare defect or the passivated one held, it also relaxed any new form among the lowest two that another learned potential found from those forms and 32 or more distortions. For the bare and the passivated defect that search had two rounds, whose starts and forms are counted together, repeats included. The second had more and other distortions, and handed up to twice as many forms to r²SCAN. HSE06 relaxed the lowest of them, and further starts. Each charge's lowest state was then solved again with a free spin and a search for lower electronic states. A charge counts only if it stays at the defect, and its periodic images are removed by this study's own solution of Komsa and Pasquarello's model for layered dielectrics. The single points are only of the charges that HSE06 holds. So small a cell can't show a shallow level. A layer's band edges are calculated apart, in the same functional on a k-mesh, and lined up by the potential at its inner atoms. They are the bulk material's, and lack a thin layer's confinement, though a monolayer's are those of the lone sheet. A crystal's have r²SCAN's shift from spin–orbit coupling, which nothing else has, and a glass's lie in the tails of its bands. No energy has vibrations or temperature.", "known_errors": "Against 10 measured activation energies of H₂'s reaction with dangling bonds and of the H's loss, with zero-point terms, HSE06 was 0.35 eV off on average (16% of their size). That missed our marks, but beat predicting no change between like cases. The others' mean misses were: HISS 0.36 eV (17%), r²SCAN 0.39 eV (18%). At the Si and Ge of a channel, its barriers counted from H₂ in the gas were on average 0.33 eV too low (21%), and its energies to free an H atom 0.48 eV too high (18%). Some of the measured barriers count from H₂ dissolved in the oxide, which could move that first error by 0.1 eV (6%) either way. Those are all in Si, SiGe, SiC or SiO₂, and no other material's, passivant's or step's energy was checked. r²SCAN's anharmonic X–H stretches were on average 2.6% from 12 measured ones, some of them on free surfaces. That failed our check, as it did no better between like cases than predicting no change. Against 10 measured levels of dangling bonds at Si and SiC under SiO₂, HSE06 was 0.58 eV off on average (28% of the gap). That failed our check, as it did no better between like cases than predicting no change. On Si its +1/0 levels were on average 0.31 eV too low (28%), and its 0/−1 levels 0.13 eV too high (12%). On SiC those of a C adatom over a second-layer C, which may not be the measured centre, were 2.01 eV too high (62%). Against 46 measured levels of main-group defects in bulk crystals, placed in the middle of such stacks' channels, HSE06 gave a value for 43, and was 0.13 eV off on average (7% of the gap). That missed our marks, but beat predicting no change between like cases. Against 24 measured levels of transition metals placed likewise, HSE06 was 0.18 eV off on average (13% of the gap). That passed our check. Against 9 measured levels in insulators, which are less surely assigned, HSE06 gave a value for 7, and was 0.54 eV off on average (8% of the insulator's calculated gap), mostly too low. That missed our marks, but beat predicting no change between like cases. Against 36 measured valence offsets at insulators, HSE06 was 0.73 eV off on average (36% of their size), mostly too low. That missed our marks, but beat predicting no change between like cases. HSE06's isotropic hyperfine couplings were a median of 22% from 9 measured ones. That missed our marks, but beat predicting no change between like cases. A 4×4 k-mesh moved r²SCAN's formation energies of seven defects by up to 0.03 eV (about 1%) in a stack on Si that is 12 Å wide, and a Si vacancy's by 0.18 eV (about 5%) in one of 11 Å. The search for forms had one round unless the method says two, and it can miss a lower one, above all in a glass. After one round, a harder search put some charge over 0.1 eV lower in r²SCAN in 18 of 70 random defects, by 0.55 eV on average (19% of those formation energies) and up to 1.3. After two, a third round did so in 8 of 50 others, by 0.47 eV on average (23% of those formation energies) and up to 1.0. A state with fewer than two unpaired electrons had our DFT code's light search for lower electronic states, and its standard one lowered none of 180 such states. In 139 defects, VASP's r²SCAN levels on the same structures differed by 0.02 eV on average (0.8% of the first layer's HSE06 gap). In 73 cases drawn at random, a wider search from another seed found a passivated form over 0.1 eV lower in r²SCAN for 21, by up to 3.44 eV (74% of its binding energy). In 69 cases, VASP's r²SCAN binding energy on the same structures differed by 0.03 eV on average (0.5%).", "notes": ["In HSE06's charge +4 the passivant has left the vacancy's neighbours, and bonds only to O121 and O171. That charge's energies and levels are those of the open vacancy with the passivant beside it.", "The lone interstitial: In HSE06's charge +1 it brings the new bond O209–H236. In HSE06's charge −1 it brings the new bond Si151–H236. In HSE06's charge 0 the defect's rebonding has left Si138 short of a bond, about 4 Å away and 6.1 Å into the amorphous SiO₂ from interface 1, amorphous Al₂O₃ under amorphous SiO₂. In charge 0 an unpaired electron is centred there. A carrier on such an atom counts as staying at the defect, but the place given and the model of the images don't follow it there. ", "Bare: The defect may have further levels in its own layer's wider gap, since a charge whose orbital lies in the bands of amorphous Al₂O₃ can't be kept on it here.", "With the passivant: In HSE06's charge +4 the stack has rebonded well beyond the defect, and an atom over 5 Å away has moved by over 1 Å. Its energy and levels include that rearrangement.", "With the passivant: In HSE06 the far atoms' potential fits the model of charge +4 poorly, so its correction is less sure.", "With the passivant: The defect may have further levels in its own layer's wider gap, since a charge whose orbital lies in the bands of amorphous Al₂O₃ can't be kept on it here.", "With the passivant: At a level outside the gap of amorphous Al₂O₃, one of the two charges would in time give its carrier to those bands. It stays at the defect here, since this thin cell's gap is wider or its own atoms hold it.", "Bare: In a separate study of the same states, a cell of twice the area moved HSE06's level +2/+1 by +0.60 eV (11% of the gap). So the levels aren't converged to better than that."], "conventions": "Edges, levels and orbitals count from each functional's own valence edge of amorphous Al₂O₃, where that layer comes nearest to the bare defect, though a lone interstitial inside that layer counts from the edge at its own place. A built-in field makes that edge vary with depth, which moves any energy that changes the charge. A binding energy is what it takes to remove the passivant, and a reaction energy is negative where passivation gives energy off. An energy at an edge or at mid-gap has the Fermi level there in amorphous Al₂O₃, and each defect in its lowest held charge. Atoms keep their numbers in the clean stack, added ones follow those, and z runs across the layers. Each near atom is at its periodic image nearest the defect, so a bond may cross the cell's edge. An IAO charge is an atom's charge in our DFT code's intrinsic atomic orbitals.", "band_edges_eV": {"HSE06": {"amorphous Al₂O₃": {"valence": 0.0, "conduction": 5.44}, "amorphous SiO₂": {"valence": -0.52, "conduction": 6.95}}, "HISS": {"amorphous Al₂O₃": {"valence": 0.0, "conduction": 6.51}, "amorphous SiO₂": {"valence": -0.52, "conduction": 8.02}}, "TASK": {"amorphous Al₂O₃": {"valence": 0.0, "conduction": 6.12}, "amorphous SiO₂": {"valence": -0.54, "conduction": 7.96}}, "r²SCAN": {"amorphous Al₂O₃": {"valence": 0.0, "conduction": 4.37}, "amorphous SiO₂": {"valence": -0.51, "conduction": 5.85}}}, "binding_energy_eV": {"against 2 free H atoms": {"with both in charge +2": {"HSE06": 5.88, "HISS": 5.98, "r²SCAN": 6.02}, "with both in charge +1": {"HSE06": 3.42, "HISS": 3.29, "r²SCAN": 3.61}, "with both in charge 0": {"HSE06": 3.84, "HISS": 3.93, "r²SCAN": 4.04}, "at the valence edge": {"HSE06": 9.15, "HISS": 10.38, "r²SCAN": 7.41}, "at mid-gap": {"HSE06": 5.86, "HISS": 5.98, "r²SCAN": 5.24}, "at the conduction edge": {"HSE06": 3.84, "HISS": 3.93, "r²SCAN": 4.04}}, "against 2 separate atoms of interstitial H, as found at one place 4.3 Å into the amorphous SiO₂": {"at mid-gap, where HSE06 gives that the charge +1": {"HSE06": 1.49, "r²SCAN": 1.48}, "at the conduction edge, where HSE06 gives that the charge −1": {"HSE06": -0.51, "r²SCAN": -0.17}}}, "effect on the gap of amorphous Al₂O₃": {"bare, it has a deep level in the gap; with the passivant, it has a deep level in the gap, but in charge +4 the passivant has left the vacancy": ["HSE06", "HISS", "TASK", "r²SCAN"]}, "lowest_held_charges_as_the_Fermi_level_rises_through_that_gap": {"bare": {"HSE06": ["+2", "0"], "HISS": ["+2", "0"], "TASK": ["+2", "0"], "r²SCAN": ["+2", "0"]}, "passivated": {"HSE06": ["+4", "+2", "0"], "HISS": ["+4", "+2", "0"], "TASK": ["+4", "+2", "0"], "r²SCAN": ["+4", "+2", "0"]}}, "charge_transition_levels_eV": {"bare": {"+2/0": {"HSE06": 2.71, "HISS": 3.37, "TASK": 2.07, "r²SCAN": 1.8}, "+1/0, which are never the lowest together in HSE06": {"HSE06": 2.33, "HISS": 3.07, "TASK": 1.77, "r²SCAN": 1.5}}, "passivated": {"+4/+2": {"HSE06": 1.64, "HISS": 2.2, "TASK": 0.71, "r²SCAN": 0.69}, "+2/+1, which are never the lowest together in HSE06": {"HSE06": 5.55, "HISS": 6.37, "TASK": 5.42, "r²SCAN": 4.5}, "+2/0": {"HSE06": 3.73, "HISS": 4.4, "TASK": 3.23, "r²SCAN": 2.79}, "+1/0, which are never the lowest together in HSE06": {"HSE06": 1.91, "HISS": 2.43, "TASK": 1.04, "r²SCAN": 1.07}}}, "agreement_of_the_functionals": {"spread_of_the_binding_energy_at_mid-gap": "0.74 eV, or 13% of HSE06's binding energy", "all_give_the_reaction_with_the_elements_one_sign": true}, "bare_at_mid-gap_in_HSE06": [{"charge": "0", "net_spin_moment_mu_B": 0, "atoms": [{"atom": "Si156", "bonds_angstrom": {"O55": 1.619, "O54": 1.633, "O166": 1.633, "Si162": 2.315}, "bond_angles_degrees": [99.6, 102.3, 102.7, 106.0, 110.2, 133.6], "iao_charge": 1.37, "iao_charge_in_the_clean_stack": 1.82}, {"atom": "Si162", "bonds_angstrom": {"O57": 1.614, "O80": 1.627, "O224": 1.669, "Si156": 2.315}, "bond_angles_degrees": [93.1, 103.6, 104.9, 105.0, 117.0, 128.0], "iao_charge": 1.41, "iao_charge_in_the_clean_stack": 1.82}], "distances_across_the_defect_angstrom": {"Si156–Si162": 2.31}, "new_bonds_angstrom": {"Si156–Si162": 2.31}, "largest_move_of_a_host_atom_angstrom": {"within 5 Å": 0.41, "beyond": 0.13}, "localised_orbitals": [{"eV": 0.6, "spin": "both", "filling": 1.0, "share_on_the_near_atoms": 0.91, "largest_shares": {"Si156": 0.24, "Si162": 0.22, "O54": 0.1, "O57": 0.09}}], "included_correction_for_periodic_images_eV": 0.0}], "passivated_in_HSE06": [{"charge": "+4", "net_spin_moment_mu_B": 0, "atoms": [{"atom": "H236", "bonds_angstrom": {"O121": 0.969}, "iao_charge": 0.43}, {"atom": "H237", "bonds_angstrom": {"O171": 0.981}, "iao_charge": 0.42}, {"atom": "Si156", "bonds_angstrom": {"O54": 1.557, "O55": 1.6, "O166": 1.606, "O110": 1.794}, "bond_angles_degrees": [101.7, 106.0, 108.6, 109.8, 115.0, 115.7], "iao_charge": 1.78, "iao_charge_in_the_clean_stack": 1.82}, {"atom": "Si162", "bonds_angstrom": {"O57": 1.579, "O224": 1.594, "O80": 1.608, "O128": 1.773}, "bond_angles_degrees": [104.0, 104.2, 105.9, 107.7, 110.1, 124.1], "iao_charge": 1.83, "iao_charge_in_the_clean_stack": 1.82}, {"atom": "Al8", "bonds_angstrom": {"O125": 1.763, "O116": 1.775, "O118": 1.819, "O207": 1.869}, "bond_angles_degrees": [87.2, 97.7, 105.1, 114.8, 121.5, 129.5], "iao_charge": 1.36, "iao_charge_in_the_clean_stack": 1.31}, {"atom": "O77", "bonds_angstrom": {"Si148": 1.608, "Al22": 1.749}, "bond_angles_degrees": [125.0], "iao_charge": -0.95, "iao_charge_in_the_clean_stack": -0.9}, {"atom": "O178", "bonds_angstrom": {"Al52": 1.77, "Al4": 1.818, "Al13": 1.903}, "bond_angles_degrees": [81.0, 135.3, 142.7], "iao_charge": -0.9, "iao_charge_in_the_clean_stack": -0.91}, {"atom": "Al29", "bonds_angstrom": {"O230": 1.719, "O111": 1.74, "O123": 1.746, "O185": 1.768}, "bond_angles_degrees": [90.3, 100.0, 105.1, 109.6, 125.8, 128.9], "iao_charge": 1.39, "iao_charge_in_the_clean_stack": 1.32}], "distances_across_the_defect_angstrom": {"Si156–Si162": 5.09}, "new_bonds_angstrom": {"Al2–O106": 2.02, "Al3–O74": 2.06, "Al13–O178": 1.9, "Al15–O189": 2.11, "Al15–O217": 1.92, "Al18–O92": 1.97, "Al19–O106": 1.95, "Al32–O177": 1.94, "O110–Si156": 1.79, "O121–H236": 0.97, "O128–Si162": 1.77, "O171–H237": 0.98}, "broken_bonds_angstrom": {"Al8–O77": 2.57, "Al8–O178": 3.16, "Al29–O217": 3.46, "Al37–O197": 3.04, "Al47–O116": 2.83}, "largest_move_of_a_host_atom_angstrom": {"beyond": 1.15}, "included_correction_for_periodic_images_eV": 1.91}, {"charge": "+2", "net_spin_moment_mu_B": 0, "atoms": [{"atom": "H236", "bonds_angstrom": {"O121": 0.977}, "iao_charge": 0.39}, {"atom": "H237", "bonds_angstrom": {"Si156": 1.477}, "iao_charge": -0.18}, {"atom": "Si156", "bonds_angstrom": {"H237": 1.477, "O166": 1.593, "O54": 1.602, "O55": 1.603}, "bond_angles_degrees": [106.5, 106.8, 109.2, 109.7, 109.9, 114.6], "iao_charge": 1.58, "iao_charge_in_the_clean_stack": 1.82}, {"atom": "Si162", "bonds_angstrom": {"O224": 1.582, "O57": 1.596, "O80": 1.599, "O128": 1.751}, "bond_angles_degrees": [104.2, 105.1, 107.2, 107.9, 109.1, 122.3], "iao_charge": 1.81, "iao_charge_in_the_clean_stack": 1.82}, {"atom": "Al8", "bonds_angstrom": {"O125": 1.779, "O116": 1.788, "O207": 1.824, "O118": 1.825}, "bond_angles_degrees": [85.9, 96.0, 104.7, 116.7, 119.6, 130.9], "iao_charge": 1.36, "iao_charge_in_the_clean_stack": 1.31}, {"atom": "O77", "bonds_angstrom": {"Si148": 1.616, "Al22": 1.755}, "bond_angles_degrees": [122.7], "iao_charge": -0.94, "iao_charge_in_the_clean_stack": -0.9}, {"atom": "O178", "bonds_angstrom": {"Al52": 1.756, "Al4": 1.846, "Al13": 1.889}, "bond_angles_degrees": [82.2, 132.3, 142.9], "iao_charge": -0.91, "iao_charge_in_the_clean_stack": -0.91}, {"atom": "Al47", "bonds_angstrom": {"O179": 1.745, "O129": 1.797, "O200": 1.805, "O205": 1.815}, "bond_angles_degrees": [94.5, 97.1, 103.5, 104.6, 110.6, 141.9], "iao_charge": 1.39, "iao_charge_in_the_clean_stack": 1.35}], "distances_across_the_defect_angstrom": {"Si156–Si162": 3.96}, "new_bonds_angstrom": {"Al13–O178": 1.89, "Al19–O106": 2.23, "Al32–O177": 2.11, "O121–H236": 0.98, "O128–Si162": 1.75, "Si156–H237": 1.48}, "broken_bonds_angstrom": {"Al8–O77": 2.5, "Al8–O178": 3.16, "Al47–O116": 2.87}, "largest_move_of_a_host_atom_angstrom": {"within 5 Å": 1.18, "beyond": 0.63}, "included_correction_for_periodic_images_eV": 0.49, "near_atoms_angstrom": {"H237": [0.56, -1.15, 0.76], "Si162": [0.36, -0.6], "O224": [-0.79, 0.65, -1.34], "O80": [-0.15, 1.73, 0.89], "O57": [1.74, -0.91], "Si156": [0.11, -2.43, 0.18], "H236": [2.03, -1.41, 0.47], "Si131": [-1.7, 1.74, 1.49], "O166": [-1.47, -2.5, 0.37], "O54": [0.61, -2.54, -1.34], "O171": [-2.72, 1.04, 0.45], "Al4": [-2.95, 0.44, -1.16], "Al13": [-1.3, 0.13, -2.94], "O178": [-2.42, -1.09, -2.03], "O128": [0.47, 2.97, -1.46], "O121": [2.96, -1.71, 0.43], "O66": [2.74, -0.11, 2.39], "O55": [-3.64, 1.03], "O218": [-2.73, 1.34, -2.72], "O96": [-0.38, 1.35, -3.96], "Al38": [-0.18, 2.91, -3.24], "O118": [3.71, -1.35, -2.01], "Al52": [-2.89, -2.75, -2.38], "Al22": [3.63, -2.87, -1.01], "O207": [-4.79, -0.06, -1.36], "O98": [-1.65, 3.78, -3.0], "O77": [5.27, -2.66, -0.41], "O116": [-4.45, -2.55, -3.14], "Al8": [5.46, -1.28, -2.49], "Si148": [-5.34, -2.82, 1.15], "O129": [4.08, -4.06, -2.41], "O179": [3.34, -2.57, -4.64], "O125": [5.17, -0.84, -4.19], "Al47": [4.29, -3.97, -4.19], "O200": [3.24, -5.38, -4.61], "O205": [-5.46, -3.7, -5.47]}}, {"charge": "+1", "net_spin_moment_mu_B": 1, "atoms": [{"atom": "H236", "bonds_angstrom": {"Si162": 1.496}, "iao_charge": -0.11}, {"atom": "H237", "bonds_angstrom": {"O128": 1.016}, "iao_charge": 0.4}, {"atom": "Si156", "bonds_angstrom": {"O55": 1.611, "O54": 1.612, "O166": 1.623}, "bond_angles_degrees": [102.7, 109.9, 113.0], "iao_charge": 1.44, "iao_charge_in_the_clean_stack": 1.82}, {"atom": "Si162", "bonds_angstrom": {"H236": 1.496, "O57": 1.617, "O224": 1.667, "O80": 1.691}, "bond_angles_degrees": [94.3, 99.8, 105.1, 108.3, 120.2, 124.6], "iao_charge": 1.4, "iao_charge_in_the_clean_stack": 1.82}], "distances_across_the_defect_angstrom": {"Si156–Si162": 2.61}, "new_bonds_angstrom": {"O128–H237": 1.02, "Si162–H236": 1.5}, "largest_move_of_a_host_atom_angstrom": {"within 5 Å": 0.34, "beyond": 0.13}, "hirshfeld_spins": {"Si156": 0.4, "Si162": 0.17, "H236": 0.11, "O54": 0.08}, "hyperfine_couplings_MHz": [{"atom": "Si156", "isotope": "Si-29", "isotropic": -933.3, "principal_values": [-1035.5, -882.8, -881.6]}, {"atom": "H236", "isotope": "H-1", "isotropic": 273.0, "principal_values": [264.8, 271.8, 282.2]}, {"atom": "Si162", "isotope": "Si-29", "isotropic": 62.5, "principal_values": [42.3, 70.7, 74.6]}, {"atom": "O54", "isotope": "O-17", "isotropic": -47.2, "principal_values": [-73.3, -34.4, -33.8]}], "localised_orbitals": [{"eV": 1.97, "spin": "up", "filling": 1.0, "share_on_the_near_atoms": 0.96, "largest_shares": {"Si156": 0.35, "H236": 0.2, "Si162": 0.1, "O54": 0.09}}, {"eV": 4.75, "spin": "down", "filling": 0.0, "share_on_the_near_atoms": 0.93, "largest_shares": {"Si156": 0.35, "H236": 0.18, "Si162": 0.11, "O54": 0.07}}], "included_correction_for_periodic_images_eV": 0.19}, {"charge": "0", "net_spin_moment_mu_B": 0, "atoms": [{"atom": "H236", "bonds_angstrom": {"Si156": 1.453}, "iao_charge": -0.17}, {"atom": "H237", "bonds_angstrom": {"Si162": 1.47}, "iao_charge": -0.2}, {"atom": "Si156", "bonds_angstrom": {"H236": 1.453, "O55": 1.61, "O54": 1.621, "O166": 1.622}, "bond_angles_degrees": [102.8, 107.2, 107.6, 107.9, 112.0, 118.1], "iao_charge": 1.57, "iao_charge_in_the_clean_stack": 1.82}, {"atom": "Si162", "bonds_angstrom": {"H237": 1.47, "O57": 1.597, "O80": 1.612, "O224": 1.675}, "bond_angles_degrees": [91.0, 104.6, 106.9, 114.4, 114.5, 121.4], "iao_charge": 1.59, "iao_charge_in_the_clean_stack": 1.82}], "distances_across_the_defect_angstrom": {"Si156–Si162": 3.34}, "new_bonds_angstrom": {"Si162–H237": 1.47}, "largest_move_of_a_host_atom_angstrom": {"within 5 Å": 0.73, "beyond": 0.07}, "localised_orbitals": [{"eV": 0.32, "spin": "both", "filling": 1.0, "share_on_the_near_atoms": 0.84, "largest_shares": {"O128": 0.3, "H237": 0.24, "O224": 0.12, "O208": 0.07}}], "included_correction_for_periodic_images_eV": 0.0}], "hydrogen's_vibrations_in_r²SCAN": {"charge": "+2", "stretches_with_only_that_bond's_atoms_moving_per_cm": [{"bond": "O121–H236", "length_angstrom": 0.982, "with_H": {"harmonic": 3362, "anharmonic_fundamental": 3087}, "with_D": {"harmonic": 2447, "anharmonic_fundamental": 2302}}, {"bond": "Si156–H237", "length_angstrom": 1.477, "with_H": {"harmonic": 2248, "anharmonic_fundamental": 2187}, "with_D": {"harmonic": 1618, "anharmonic_fundamental": 1586}}], "harmonic_modes_of_its_H_with_all_other_atoms_held_per_cm": [437, 862, 1015, 1238, 2209, 3274], "their_zero_point_energy_eV": {"H": 0.56, "D": 0.396}}, "higher_forms_with_the_passivant": {"charge +4": {"r²SCAN": [{"eV_higher": 0.03, "net_spin_moment_mu_B": 0, "new_bonds_angstrom": {"Al2–O106": 2.03, "Al3–O74": 2.05, "Al13–O178": 1.9, "Al15–O189": 2.11, "Al15–O217": 1.93, "Al18–O92": 1.97, "Al19–O106": 1.95, "Al32–O177": 1.93, "O110–Si156": 1.8, "O121–H236": 0.97, "O128–Si162": 1.77, "O171–H237": 0.97}, "broken_bonds_angstrom": {"Al8–O77": 2.58, "Al8–O178": 3.17, "Al29–O217": 3.44, "Al37–O197": 3.04, "Al47–O116": 2.83}}, {"eV_higher": 0.78, "net_spin_moment_mu_B": 0, "new_bonds_angstrom": {"Al2–O106": 2.08, "Al3–O74": 2.05, "Al13–O178": 1.9, "Al15–O189": 2.12, "Al15–O217": 1.93, "Al18–O92": 1.96, "Al19–O106": 1.93, "Al30–O72": 2.1, "Al32–O177": 1.91, "O57–H237": 0.98, "O110–Si156": 1.79, "O121–H236": 0.97, "O128–Si162": 1.73}, "broken_bonds_angstrom": {"Al4–O224": 2.66, "Al8–O77": 2.38, "Al8–O178": 3.24, "Al29–O217": 3.44, "Al37–O197": 3.04, "Al47–O116": 2.91}}, {"eV_higher": 1.49, "net_spin_moment_mu_B": 0, "new_bonds_angstrom": {"Al2–O106": 1.89, "Al3–O74": 2.06, "Al13–O178": 1.91, "Al15–O189": 2.11, "Al15–O217": 1.92, "Al18–O92": 1.95, "Al19–O106": 1.98, "Al30–O72": 2.12, "Al32–O177": 1.92, "O54–H237": 0.98, "O57–H236": 1.0, "O110–Si156": 1.73, "O128–Si162": 1.75}, "broken_bonds_angstrom": {"Al4–O224": 2.81, "Al8–O77": 2.46, "Al8–O178": 3.25, "Al29–O217": 3.48, "Al37–O197": 3.03, "Al47–O116": 2.86}}, {"eV_higher": 2.09, "net_spin_moment_mu_B": 0, "new_bonds_angstrom": {"Al13–O178": 1.88, "Al15–O217": 2.04, "Al19–O106": 2.12, "Al32–O177": 2.12, "O110–Si156": 1.79, "O128–Si162": 1.71, "O171–H236": 0.99, "O224–H237": 0.97}, "broken_bonds_angstrom": {"Al4–O224": 2.52, "Al8–O178": 3.29, "Al47–O116": 2.9}}]}, "charge +2": {"r²SCAN": [{"net_spin_moment_mu_B": 0, "new_bonds_angstrom": {"Al2–O110": 1.92, "Al6–O62": 1.87, "Al18–O92": 2.14, "Al22–O54": 2.14, "Al52–O194": 2.08, "O121–Si156": 1.75, "Si156–Si162": 2.35, "O166–H237": 0.98, "O171–H236": 1.0}, "broken_bonds_angstrom": {"Al2–O62": 2.78, "Al30–O194": 3.78, "Si156–O166": 2.35}}, {"eV_higher": 1.64, "net_spin_moment_mu_B": 0, "new_bonds_angstrom": {"O128–H237": 0.98, "Si156–H236": 1.63, "Si162–H236": 1.59}}, {"eV_higher": 1.7, "net_spin_moment_mu_B": 0, "new_bonds_angstrom": {"O57–H236": 1.05, "O121–H237": 0.99, "Si156–Si162": 2.33}}, {"eV_higher": 1.75, "net_spin_moment_mu_B": 0, "new_bonds_angstrom": {"O54–H236": 0.98, "Si156–Si162": 2.34, "O171–H237": 0.99}, "broken_bonds_angstrom": {"Al30–O194": 2.8}}, {"eV_higher": 1.85, "net_spin_moment_mu_B": 0, "new_bonds_angstrom": {"O110–Si156": 1.78, "O128–H237": 1.04, "Si162–H236": 1.46}}, {"eV_higher": 1.91, "net_spin_moment_mu_B": 0, "new_bonds_angstrom": {"O54–Si132": 1.73, "O128–Si162": 1.74, "O128–H237": 0.97, "Si156–H236": 1.42}, "broken_bonds_angstrom": {"Al30–O194": 2.83, "O128–Si132": 3.27}}, {"eV_higher": 1.97, "net_spin_moment_mu_B": 0, "new_bonds_angstrom": {"O121–Si156": 1.75, "O128–H237": 0.98, "Si156–Si162": 2.32, "O166–H236": 0.97}, "broken_bonds_angstrom": {"Si156–O166": 2.46}}, {"eV_higher": 2.29, "net_spin_moment_mu_B": 0, "new_bonds_angstrom": {"O54–H237": 0.98, "O121–H236": 0.99, "Si156–Si162": 2.34}, "broken_bonds_angstrom": {"Al8–O77": 2.43}}]}, "charge +1": {"r²SCAN": [{"eV_higher": 0.04, "net_spin_moment_mu_B": 1, "new_bonds_angstrom": {"O80–H237": 1.03, "Si162–H236": 1.5}}, {"eV_higher": 0.19, "net_spin_moment_mu_B": 1, "new_bonds_angstrom": {"O128–H237": 1.01, "Si156–H236": 1.49}}, {"eV_higher": 0.23, "net_spin_moment_mu_B": 1, "new_bonds_angstrom": {"O128–H237": 1.02, "Si156–H236": 1.51, "Si162–H236": 1.76}}, {"eV_higher": 0.36, "net_spin_moment_mu_B": 1, "new_bonds_angstrom": {"O128–H237": 1.1, "Si156–H236": 1.47}}]}, "charge 0": {"r²SCAN": [{"eV_higher": 0.19, "net_spin_moment_mu_B": 0, "new_bonds_angstrom": {"Si156–H236": 1.43}}, {"eV_higher": 0.23, "net_spin_moment_mu_B": 0, "new_bonds_angstrom": {"Si156–H237": 1.43, "Si162–H236": 1.44}}, {"eV_higher": 0.91, "net_spin_moment_mu_B": 0, "new_bonds_angstrom": {"O80–H237": 0.96, "Si156–Si162": 2.26, "Si162–H236": 1.47}, "broken_bonds_angstrom": {"O80–Si162": 3.27}}]}}, "charges_tried_and_not_held_with_the_passivant": {"r²SCAN": {"+3": "a hole lay in the stack's own filled states, wholly or in part"}}, "run_times": ["r²SCAN relaxation in our DFT code, 45 runs (234 to 236 atoms): 40 to 418 s each on 16 vCPUs (AMD EPYC, Intel Xeon).", "search of the defect's forms with the learned potential PET-MAD, 6 runs (234 to 236 atoms): 288 to 737 s each on 16 vCPUs (AMD EPYC, Intel Xeon).", "r²SCAN single point with a search for lower states in our DFT code, 8 runs (234 to 236 atoms): 67 to 175 s each on 16 vCPUs (AMD EPYC, Intel Xeon).", "r²SCAN rough single points on the proposed forms in our DFT code, 20 runs (234 to 236 atoms): 48 to 318 s each on 16 vCPUs (AMD EPYC, AMD EPYC 9755, Intel Xeon, Intel Xeon 6975P-C).", "relaxations with a learned potential, and not DFT, 19 runs (234 to 236 atoms): 7 to 18 s each on one shared H100.", "HSE06 relaxation in our DFT code, 3 runs (235 to 236 atoms): 11 to 16 s each on one H200.", "HSE06 single point with a search for lower states in our DFT code, 3 runs (235 to 236 atoms): 24 to 35 s each on one H200.", "HSE06 relaxation in our DFT code, 4 runs (234 to 236 atoms): 198 to 1,130 s each on 16 vCPUs (Intel Xeon).", "HSE06 single point with a search for lower states in our DFT code, 4 runs (234 to 236 atoms): 691 to 987 s each on 16 vCPUs (AMD EPYC, Intel Xeon).", "HISS single point with a search for lower states in our DFT code, 3 runs (234 atoms): 890 to 1,300 s each on 16 vCPUs (Intel Xeon).", "HISS single point with a search for lower states in our DFT code (235 atoms): 36 s on one H200.", "TASK single point with a search for lower states in our DFT code, 4 runs (234 to 235 atoms): 71 to 234 s each on 16 vCPUs (AMD EPYC, Intel Xeon).", "r²SCAN relaxation in our DFT code, 38 runs (235 to 236 atoms): 10 to 24 s each on one H100.", "r²SCAN single point with a search for lower states in our DFT code, 4 runs (236 atoms): 10 to 14 s each on one H100.", "HSE06 relaxation in our DFT code, 4 runs (236 atoms): 14 to 27 s each on one H100.", "HSE06 single point with a search for lower states in our DFT code, 4 runs (236 atoms): 26 to 41 s each on one H100.", "HISS single point with a search for lower states in our DFT code, 4 runs (236 atoms): 40 to 54 s each on one H100.", "TASK single point with a search for lower states in our DFT code, 4 runs (236 atoms): 10 to 13 s each on one H100.", "r²SCAN displacements of hydrogen in our DFT code (236 atoms): 827 s on 16 vCPUs (AMD EPYC 9755)."]}